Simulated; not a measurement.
{"formula": "NaBaPdH3", "space_group": "P6_3/mmc", "property": "point defect", "of": {"defect": "Na vacancy"}, "method": {"name": "HSE06 supercell at one k-point, with the atoms held where r²SCAN left them after a search in PBEsol, and corrected for its size", "program": "VASP 6.6.1, with our DFT code for the band gap and the permittivities, and pydefect 0.10.1 for the correction"}, "notes": ["Charges from +3 to −1 were calculated, in a supercell of 72 atoms whose images lie 10.5 Å apart. There, at one mean-value k-point, away from Γ, VASP relaxed 17 defect structures with PBEsol, and then, with r²SCAN, the best at each charge that the defect held. A relaxation stops, often at its first step in the second functional, once it is predicted to gain under 4 meV more in the first or 8 meV in the second, and that gain is counted. One that runs out of steps may have up to 50 meV left. The size correction (after Kumagai and Oba) uses a static permittivity of 12.8 to 17.0 by axis.", "VASP then ran HSE06 on six of the defect's structures and on the perfect cell, with the atoms held. Those are the states that were stable in r²SCAN or might become so, and the hybrid hasn't tested any other charge. The valence-band top is the perfect cell's highest level, moved by r²SCAN's step from its k-point to the true top, and the gap of 2.3 eV is HSE06's by our DFT code.", "Only the nearest neighbours are listed, so longer bonds may be left out.", "The remaining notes are on the crystal's structure and ground state.", "The gap in r²SCAN is typically 20 to 30% too narrow, by our tests."], "caution": "Some of these results are doubtful; see the notes after them.", "values": {"host_band_gap_eV": 2.34, "stable_charges": [1, -1], "further_charges_may_be_stable": true, "transition_levels": [{"charges": "+1/-1", "above_valence_band_eV": 0.6, "below_conduction_band_eV": 1.74}]}, "structure": {"cell": {"a": 6.066, "c": 6.055}, "sites": [["Na", "2a", 0, 0, 0], ["Ba", "2c", "1/3", "2/3", 0.25], ["Pd", "2d", "1/3", "2/3", 0.75], ["H", "6h", 0.8312, 0.6624, 0.25]], "relaxed_in": "r²SCAN", "starting_structure": "a measured one from the Crystallography Open Database"}, "ground_state": {"method": "r²SCAN", "program": "our DFT code", "energy_above_hull_meV_per_atom": 0, "magnetic_order": "none"}, "notes_on_the_results": {"notes": ["A charge of +3 isn't counted, since its last carriers are probably the band's own, which only so small a cell holds near the defect.", "As the Fermi level rises through the gap, the defect's charge seems to go from +3 to +1, then −1. (+3/+1) isn't settled, and came out 0.04 eV above the valence-band top and 2.31 eV below the conduction-band bottom. It takes more than one electron at once, but there the charge +2 lies 0.04 eV higher, so near that a negative U isn't shown. (+1/−1) lies 0.60 eV above the valence-band top and 1.74 eV below the conduction-band bottom. It takes more than one electron at once, but there the charge 0 lies 0.01 eV higher, so near that a negative U isn't shown.", "Counting from the valence-band top, the study from r²SCAN's energies, in the same gap, has (+1/0) at 0.61 eV; (0/−1) at 0.68 eV.", "At a charge of +1, one H atom nearby moves 1.0 Å away from the site, and then has 1 Pd at 1.69 Å, while one other H atom moves 1.0 Å away from the site. At a charge of −1, its 6 nearest H (at first 2.33 Å away) move about 0.1 Å outwards. At a charge of +3, one H atom nearby moves 1.0 Å away from the site, and then has 1 Pd at 1.69 Å, while one other H atom moves 1.0 Å away from the site.", "That near the valence-band top, and at so high a charge, (+3/+1) may not lie in the gap at all, given the error of the correction for the cell's size."], "on_the_method": {"known_error": "This sort of defect wasn't checked systematically, but donors' levels deeper than 0.1 eV were 0.3 eV from measured ones on average, and anion vacancies' 0.5 eV."}}, "run_times": {"this_property": ["Our DFT code, r²SCAN single point (12 atoms, 4×4×4 k-mesh): 4 s on 4 vCPUs (AMD EPYC).", "Our DFT code, HSE06 single point with band energies (12 atoms, 4×4×4 k-mesh, bands at 4 k-points): 53 s on 16 vCPUs (Intel Xeon).", "Our DFT code, r²SCAN single point with band energies (12 atoms, 5×5×5 k-mesh, bands at 4 k-points): 11 s on 4 vCPUs (Intel Xeon).", "Our DFT code, r²SCAN DFPT Γ-point phonons, permittivity and Born charges with their ground state (12 atoms, 5×5×5 k-mesh, further k-points of its own for the field's response): 29 s on 16 vCPUs (Intel Xeon).", "Our DFT code, r²SCAN DFPT Γ-point phonons with their ground state (12 atoms, 7×7×7 k-mesh): 37 s on 16 vCPUs (Intel Xeon).", "pydefect, finite-size charge corrections, 30 runs: 2 to 4 s each on 4 vCPUs (AMD EPYC), summing to 81 s.", "Its runs, timed or not, include those on the perfect crystal, and the semilocal search for the defect's structures."]}}